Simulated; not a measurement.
{"formula": "Ag3SnBr2F6", "space_group": "C2/m", "property": "band gap", "method": {"name": "HSE06, without phonons or spin–orbit coupling", "program": "dft", "known_error": "In our tests HSE06 and r²SCAN disagreed on which magnets are half-metals, as on Co₂MnSi and Co₂FeSi, and we have no test of one spin's gap against measurement."}, "notes": ["HSE06 exaggerates a metal's splitting of the spins, and can make a half-metal of one that really has no such gap, or no moments.", "The calculation keeps the crystal's symmetry, so it could miss a gap that needs orbitals or charges to order, or atoms to pair.", "The remaining notes are on the crystal's structure and ground state.", "Without a U, r²SCAN can turn an insulating oxide or halide with moments into a metal.", "r²SCAN can give a metal moments that are too large, or that the real one lacks, and can choose the wrong order."], "caution": "The crystal's structure or ground state is in some doubt; see the notes after the results.", "structure": {"cell": {"a": 13.202, "b": 6.609, "c": 4.932, "beta": 88.42}, "sites": [["Ag", "2a", 0, 0, 0], ["Ag", "4f", 0.25, 0.25, 0.5], ["Sn", "2d", 0, 0.5, 0.5], ["Br", "4i", 0.1884, 0, 0.1377], ["F", "4i", 0.3714, 0, 0.7124], ["F", "8j", 0.0605, 0.2834, 0.723]], "relaxed_in": "r²SCAN", "starting_structure": "a calculated one from the Alexandria database"}, "values": {"band_gap_eV": 0.0, "gap_of_one_spin_eV": 3.19, "sizes_of_the_largest_moments_within_atomic_spheres_μB": {"Ag": 0.35, "Br": 0.14}}, "ground_state": {"method": "r²SCAN", "program": "dft", "energy_above_hull_meV_per_atom": 4, "band_gap_eV": 0.0, "band_gap_with_spin_orbit_eV": 0.0, "magnetic_order": "ferromagnetic", "kind_of_order_is_decided_in_this_method": false}, "notes_on_the_results": {"notes": ["It is a half-metal in HSE06: the majority spin has a gap of 3.19 eV, with the Fermi level about 0.1 eV above the gap's lower edge.", "In r²SCAN it isn't a half-metal.", "The remaining notes are on the crystal's structure and ground state.", "The magnetic order is undecided, since the lowest states are too close to rank with confidence.", "The ground state's Fermi level lies about 0.5 eV below a gap of about 2.0 eV, with 1 hole between them for every 12 atoms."]}, "run_times": {"this_property": ["HSE06 single point with band energies (12 atoms, 64 k-points, bands at 10 k-points, spin-polarised): 32 s on 16 vCPUs (AMD EPYC).", "PBEsol+U single point (12 atoms, 15 k-points, spin-polarised): 5 s on 4 vCPUs (Intel Xeon).", "HSE06 single point (12 atoms, 64 k-points, spin-polarised): 54 s on 16 vCPUs (Intel Xeon).", "Together these used 23 vCPU-minutes."]}}